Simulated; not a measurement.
{"formula": "Bi3O5", "space_group": "P-1", "property": "surface energy and band edges", "of": {"face": "(1 0 -1)", "terminations": ["Bi, with O at 0.13 Å and O at 0.48 Å beneath it as cut", "O, with Bi at 0.57 Å beneath it as cut"]}, "method": {"name": "r²SCAN on a slab, with HSE06 for the band edges that are marked so", "program": "dft", "known_error": "We haven't tested such a face's values against measurement."}, "notes": ["The surface stress is rough: in our test on one face of a metal, it went from 0.8 to 1.9 N/m with the mesh and the thickness.", "The cut breaks 8.6 Bi–O (2.05 to 2.46 Å) bonds per nm², besides 5.2 Bi–O (2.86 to 3.00 Å) contacts, for the two new faces together.", "The slab's two sides differ, so its energy and stress are their means, and any pair of numbers is in the order of the terminations.", "The slab is bare and stoichiometric. A learned potential (PET-OMat) chose its cut and starting positions, from which r²SCAN relaxed it, with its middle held. A reconstruction may have been missed.", "The remaining notes are on the crystal's structure and ground state.", "The gap in r²SCAN is typically 20 to 30% too narrow, by our tests."], "caution": "Some of these results are doubtful; see the notes after them.", "structure": {"cell": {"a": 5.748, "b": 6.689, "c": 8.087, "alpha": 69.87, "beta": 89.49, "gamma": 67.78}, "sites": [["Bi", "1a", 0, 0, 0], ["Bi", "1b", 0, 0, 0.5], ["Bi", "2i", 0.2915, 0.4031, 0.1604], ["Bi", "2i", 0.3288, 0.3581, 0.6457], ["O", "2i", 0.0712, 0.3017, 0.9735], ["O", "2i", 0.096, 0.3402, 0.3839], ["O", "2i", 0.1451, -0.0024, 0.768], ["O", "2i", 0.3573, 0.7228, 0.1444], ["O", "2i", 0.3922, 0.6845, 0.5502]], "relaxed_in": "r²SCAN", "starting_structure": "a calculated one from the Alexandria database", "slab": {"atoms": 80, "thickness_A": 23.1, "surface_cell": {"a": 6.69, "b": 8.81, "gamma": 101.3}}}, "values": {"mean_surface_energy_J_per_m2": 0.34, "ionisation_energy_eV": null, "electron_affinity_eV": null, "mean_tensile_surface_stress_averaged_over_directions_N_per_m": 0.3, "outer_atoms_move_out_from_slab_middle_A": [{"Bi": 0.0}, {"O": -1.63}]}, "ground_state": {"method": "r²SCAN", "program": "dft", "energy_above_hull_meV_per_atom": 64, "magnetic_order": "none"}, "notes_on_the_results": {"notes": ["Once relaxed, the slab seems to have an electric field inside, which tilts its levels from one face to the other. So its levels are unreliable, and aren't given as values.", "Relaxing forms new Bi–O bonds of 2.04 Å in place of severed ones.", "It moves O atoms by up to 1.7 Å, so the values are of a face that has rearranged, and may no longer end as it was cut.", "The slab has next to no gap, because its faces have states of their own or charge passes between them. Moments or a larger reconstruction could open a gap and lower the energy.", "The values leave out spin–orbit coupling, which takes the crystal's gap from 1.52 to 1.47 eV, and can move both band edges."]}, "run_times": {"this_property": ["The learned potential PET-OMat, first guess at the structure, which DFT may not use (16 atoms): 9 s on 4 vCPUs (AMD EPYC).", "The learned potential PET-OMat, screening and relaxations of candidate slabs, 3 runs (at most 128 atoms): from 2.2 min (1 face) to 9.1 min (18 faces) on 16 vCPUs, summing to 17 min.", "r²SCAN single point, 24 runs: from 12 s (32 atoms, 36 k-points) to 15 min (160 atoms, 35 k-points, cell with vacuum) on 16 vCPUs (AMD EPYC), summing to 53 min.", "r²SCAN single point, 4 runs: from 13 s (16 atoms, 54 k-points) to 25 s (32 atoms, 6 k-points, cell with vacuum) on 4 vCPUs (AMD EPYC), summing to 68 s.", "r²SCAN relaxation in a fixed cell, 9 runs (cell with vacuum): from 20 s (32 atoms, 6 k-points, 9 steps) to 8.8 min (80 atoms, 30 k-points, 13 steps) on 16 vCPUs (AMD EPYC), summing to 23 min.", "r²SCAN single point with band energies, 4 runs (cell with vacuum): from 54 s (48 atoms, 12 k-points, bands at 29 k-points) to 6.2 min (80 atoms, 63 k-points, bands at 20 k-points) on 16 vCPUs (AMD EPYC), summing to 14 min.", "r²SCAN single point with band energies, 2 runs (16 atoms, bands at 1 k-point): 11 s (36 k-points) and 14 s (48 k-points) on 4 vCPUs (AMD EPYC).", "HSE06 single point with band energies (16 atoms, 48 k-points, bands at 2 k-points): 28 s on 16 vCPUs (AMD EPYC).", "HSE06 single point, 2 runs (cell with vacuum): 46 s (32 atoms, 6 k-points) and 2.6 min (48 atoms, 9 k-points) on 16 vCPUs (AMD EPYC).", "Together these used 30 vCPU-hours.", "These runs were for 7 cuts of its faces together."]}}